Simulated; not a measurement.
{"formula": "FrNpTe2", "space_group": "P6_3/mmc", "property": "band gap", "method": {"name": "HSE06, without phonons or spin–orbit coupling", "program": "dft", "known_error": "We have no test on such magnets, and in our tests on four magnetic dioxides of actinides HSE06 missed the measured gap by 0.3 eV on average."}, "notes": ["The least direct gap is taken within one spin.", "HSE06 with spin–orbit coupling isn't set up here for magnets.", "Spin–orbit coupling, which is left out, splits a partly filled f shell, and may change this gap markedly.", "The remaining notes are on the crystal's structure and ground state.", "Nearly all the compounds of Fr from which the hull is built are copies of like elements' compounds, so a missing competing phase is likelier than usual.", "A partly filled 5f shell has several states in r²SCAN, and a calculation can end in one that is up to 0.1 eV per atom above the lowest, with another gap and another ranking of the magnetic orders.", "The ground state's moments on neptunium are the spins alone, without the orbital moments that spin–orbit coupling brings. The real moments on neptunium, and their order, may be quite different, or they may vanish.", "The ground state's two gaps alone don't show whether spin–orbit coupling has inverted the bands.", "r²SCAN+rVV10 can choose the wrong magnetic order, or give one to a crystal that really has none."], "caution": "The crystal's structure or ground state is in some doubt; see the notes after the results.", "values": {"band_gap_eV": 1.22, "gap_type": "indirect", "valence_top_at": "Γ", "conduction_bottom_at": "M", "least_direct_gap_eV": 1.69, "least_direct_gap_at": "M", "band_gap_with_spin_orbit_eV": null}, "structure": {"cell": {"a": 4.627, "c": 18.071}, "sites": [["Fr", "2c", "1/3", "2/3", 0.25], ["Np", "2a", 0, 0, 0], ["Te", "4f", "1/3", "2/3", 0.5959]], "relaxed_in": "r²SCAN+rVV10", "starting_structure": "a guess, made by putting other elements into another crystal's structure, with its cell estimated from like compounds, by learned potentials and a fit to DFT's volumes"}, "ground_state": {"method": "r²SCAN+rVV10", "program": "dft", "energy_above_hull_meV_per_atom": 0, "band_gap_eV": 0.68, "band_gap_with_spin_orbit_eV": 0.35, "magnetic_order": "ferromagnetic", "kind_of_order_is_decided_in_this_method": false}, "notes_on_the_results": {"notes": ["Both edges belong to the majority spin.", "The remaining notes are on the crystal's structure and ground state.", "The magnetic order is undecided, since an order that lay near or below parallel spins in rougher runs has no final run on this structure.", "A distortion to a lower symmetry strains the crystal by up to 0.2% and shifts atoms by up to 0.02 Å, which is averaged out in the structure that is given.", "A run with spin–orbit coupling can settle in several states, so it was started both afresh and from the saved density of a run without the coupling. The start from the density gives the values with the coupling, since it ended 20 meV per Np atom below the fresh start, which had a gap of 0.53 eV. These starts can't rule out a still lower state. Each run that read the density was on the DFT code, and its time includes a repeat of the run that saved it."]}, "run_times": {"this_property": ["HSE06 single point with band energies, with its SCF unconverged, 2 runs (8 atoms, 30 k-points, bands at 4 k-points, spin-polarised): 88 s to 2.0 min each on 32 vCPUs (Intel Xeon).", "PBEsol+U single point, 3 runs (8 atoms, 12 k-points, spin-polarised): 9 s to 3.0 min each on 4 vCPUs (Intel Xeon), summing to 3.9 min.", "PBEsol+U search for the lowest filling of the orbitals (8 atoms, 12 k-points, spin-polarised, light settings): 7.5 min on 4 vCPUs (Intel Xeon).", "HSE06 single point with band energies (8 atoms, 30 k-points, bands at 4 k-points, spin-polarised): 5.4 min on 32 vCPUs (Intel Xeon).", "Together these used 5.5 vCPU-hours."]}}